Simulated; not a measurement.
{"formula": "Mn3Cr2V(PO4)6", "space_group": "P1", "property": "electric field gradients and quadrupole couplings", "method": {"name": "r²SCAN+U (U = 1.7 eV on Mn, 1 eV on Cr and 1 eV on V)", "program": "dft", "known_error": "In our tests on 74 crystals, none a known magnet or with a U, 83 quadrupole couplings lay typically 10% from the measured ones, but small ones can be far off, and in four salts with nearly degenerate d orbitals Fe's Mössbauer splittings were mostly 1.6 to 3 times too large."}, "notes": ["The gradients are for atoms at rest. Vzz is the tensor's principal value of largest size. A coupling is the size of eQVzz/h, for the isotope's tabulated quadrupole moment Q (Stone, IAEA, INDC(NDS)-0833, 2021). A site's number counts its element's sites in the structure's order.", "The gradients are those of the magnetic state, whose order, uneven filling of the orbitals or slight distortion can give a site a gradient or an asymmetry that the structure's symmetry forbids. Where it makes a site's atoms differ, the largest is given. An NQR line leaves out the hyperfine field of that order, which would split it.", "The remaining notes are on the crystal's structure and ground state.", "In our tests on oxides, the gap in r²SCAN with a U missed measured ones by 0.5 eV on average, and was about as often too wide as too narrow.", "r²SCAN+U can choose the wrong magnetic order, or give one to a crystal that really has none."], "caution": "Some of these results are doubtful; see the notes after them.", "values": {"sites": {"Mn1": {"Vzz_1e21_V_per_m2": -7.87, "asymmetry": 0.46, "isotope": "55Mn", "quadrupole_coupling_size_MHz": 62.8, "highest_NQR_line_MHz": 18.1}, "Mn2": {"Vzz_1e21_V_per_m2": 4.52, "asymmetry": 0.16, "isotope": "55Mn", "quadrupole_coupling_size_MHz": 36.1, "highest_NQR_line_MHz": 10.8}, "Mn3": {"Vzz_1e21_V_per_m2": -7.35, "asymmetry": 0.57, "isotope": "55Mn", "quadrupole_coupling_size_MHz": 58.6, "highest_NQR_line_MHz": 16.7}, "Cr1": {"Vzz_1e21_V_per_m2": -2.06, "asymmetry": 0.41, "isotope": "53Cr", "quadrupole_coupling_size_MHz": 7.46, "highest_NQR_line_MHz": 3.83}, "Cr2": {"Vzz_1e21_V_per_m2": -2.12, "asymmetry": 0.73, "isotope": "53Cr", "quadrupole_coupling_size_MHz": 7.68, "highest_NQR_line_MHz": 4.17}, "V": {"Vzz_1e21_V_per_m2": -8.58, "asymmetry": 0.68, "Vzz_axis": "at 67° to its shortest bond (to O)", "isotope": "51V", "quadrupole_coupling_size_MHz": 10.8, "highest_NQR_line_MHz": 2.2}, "P1": {"Vzz_1e21_V_per_m2": -3.65, "asymmetry": 0.77}, "P2": {"Vzz_1e21_V_per_m2": 2.46, "asymmetry": 0.93}, "P3": {"Vzz_1e21_V_per_m2": -3.64, "asymmetry": 0.64}, "P4": {"Vzz_1e21_V_per_m2": -4.13, "asymmetry": 0.07}, "P5": {"Vzz_1e21_V_per_m2": -4.67, "asymmetry": 0.68}, "P6": {"Vzz_1e21_V_per_m2": -2.48, "asymmetry": 0.71}, "O1": {"Vzz_1e21_V_per_m2": 11.2, "asymmetry": 0.15, "isotope": "17O", "quadrupole_coupling_size_MHz": 6.94, "highest_NQR_line_MHz": 2.07}, "O2": {"Vzz_1e21_V_per_m2": 11.4, "asymmetry": 0.44, "isotope": "17O", "quadrupole_coupling_size_MHz": 7.05, "highest_NQR_line_MHz": 2.04}, "O3": {"Vzz_1e21_V_per_m2": 11.3, "asymmetry": 0.54, "isotope": "17O", "quadrupole_coupling_size_MHz": 7.01, "highest_NQR_line_MHz": 2.0}, "O4": {"Vzz_1e21_V_per_m2": 9.01, "asymmetry": 0.23, "isotope": "17O", "quadrupole_coupling_size_MHz": 5.58, "highest_NQR_line_MHz": 1.66}, "O5": {"Vzz_1e21_V_per_m2": 11.7, "asymmetry": 0.16, "isotope": "17O", "quadrupole_coupling_size_MHz": 7.26, "highest_NQR_line_MHz": 2.17}, "O6": {"Vzz_1e21_V_per_m2": -10.2, "asymmetry": 0.99, "isotope": "17O", "quadrupole_coupling_size_MHz": 6.3, "highest_NQR_line_MHz": 1.67}, "O7": {"Vzz_1e21_V_per_m2": 11.2, "asymmetry": 0.42, "isotope": "17O", "quadrupole_coupling_size_MHz": 6.96, "highest_NQR_line_MHz": 2.02}, "O8": {"Vzz_1e21_V_per_m2": 11.8, "asymmetry": 0.2, "isotope": "17O", "quadrupole_coupling_size_MHz": 7.28, "highest_NQR_line_MHz": 2.17}, "O9": {"Vzz_1e21_V_per_m2": 8.87, "asymmetry": 0.18, "isotope": "17O", "quadrupole_coupling_size_MHz": 5.49, "highest_NQR_line_MHz": 1.64}, "O10": {"Vzz_1e21_V_per_m2": 10.9, "asymmetry": 0.5, "isotope": "17O", "quadrupole_coupling_size_MHz": 6.78, "highest_NQR_line_MHz": 1.95}, "O11": {"Vzz_1e21_V_per_m2": 11.2, "asymmetry": 0.44, "isotope": "17O", "quadrupole_coupling_size_MHz": 6.93, "highest_NQR_line_MHz": 2.01}, "O12": {"Vzz_1e21_V_per_m2": 9.84, "asymmetry": 0.38, "isotope": "17O", "quadrupole_coupling_size_MHz": 6.09, "highest_NQR_line_MHz": 1.78}, "O13": {"Vzz_1e21_V_per_m2": 9.65, "asymmetry": 0.21, "isotope": "17O", "quadrupole_coupling_size_MHz": 5.97, "highest_NQR_line_MHz": 1.78}, "O14": {"Vzz_1e21_V_per_m2": -10.7, "asymmetry": 0.8, "isotope": "17O", "quadrupole_coupling_size_MHz": 6.63, "highest_NQR_line_MHz": 1.81}, "O15": {"Vzz_1e21_V_per_m2": 9.67, "asymmetry": 0.94, "isotope": "17O", "quadrupole_coupling_size_MHz": 5.98, "highest_NQR_line_MHz": 1.6}, "O16": {"Vzz_1e21_V_per_m2": 9.88, "asymmetry": 0.23, "isotope": "17O", "quadrupole_coupling_size_MHz": 6.11, "highest_NQR_line_MHz": 1.81}, "O17": {"Vzz_1e21_V_per_m2": 11.0, "asymmetry": 0.29, "isotope": "17O", "quadrupole_coupling_size_MHz": 6.81, "highest_NQR_line_MHz": 2.01}, "O18": {"Vzz_1e21_V_per_m2": -10.9, "asymmetry": 0.8, "isotope": "17O", "quadrupole_coupling_size_MHz": 6.78, "highest_NQR_line_MHz": 1.85}, "O19": {"Vzz_1e21_V_per_m2": 9.62, "asymmetry": 0.94, "isotope": "17O", "quadrupole_coupling_size_MHz": 5.95, "highest_NQR_line_MHz": 1.59}, "O20": {"Vzz_1e21_V_per_m2": 9.67, "asymmetry": 0.09, "isotope": "17O", "quadrupole_coupling_size_MHz": 5.98, "highest_NQR_line_MHz": 1.79}, "O21": {"Vzz_1e21_V_per_m2": 10.5, "asymmetry": 0.31, "isotope": "17O", "quadrupole_coupling_size_MHz": 6.51, "highest_NQR_line_MHz": 1.92}, "O22": {"Vzz_1e21_V_per_m2": -10.6, "asymmetry": 0.96, "isotope": "17O", "quadrupole_coupling_size_MHz": 6.59, "highest_NQR_line_MHz": 1.76}, "O23": {"Vzz_1e21_V_per_m2": 9.93, "asymmetry": 0.92, "isotope": "17O", "quadrupole_coupling_size_MHz": 6.15, "highest_NQR_line_MHz": 1.65}, "O24": {"Vzz_1e21_V_per_m2": 8.49, "asymmetry": 0.3, "isotope": "17O", "quadrupole_coupling_size_MHz": 5.26, "highest_NQR_line_MHz": 1.55}}}, "structure": {"cell": {"a": 8.243, "b": 8.24, "c": 8.383, "alpha": 62.35, "beta": 62.2, "gamma": 62.45}, "sites": [["Mn", "1a", 0, 0, 0], ["Mn", "1a", 0.206, 0.2049, 0.2073], ["Mn", "1a", 0.5073, 0.4904, 0.498], ["Cr", "1a", 0.3552, 0.3525, 0.3562], ["Cr", "1a", 0.8585, 0.847, 0.8536], ["V", "1a", 0.7056, 0.7042, 0.7131], ["P", "1a", 0.1102, 0.4051, 0.8018], ["P", "1a", 0.3111, 0.8927, 0.6028], ["P", "1a", 0.4037, 0.8001, 0.104], ["P", "1a", 0.6095, 0.2982, 0.9088], ["P", "1a", 0.8052, 0.1025, 0.4166], ["P", "1a", 0.9024, 0.6066, 0.307], ["O", "1a", 0.0411, 0.2434, 0.8451], ["O", "1a", 0.1033, 0.4567, 0.306], ["O", "1a", 0.1067, 0.9023, 0.7501], ["O", "1a", 0.1752, 0.3845, 0.9503], ["O", "1a", 0.2433, 0.8565, 0.0283], ["O", "1a", 0.2627, 0.4213, 0.5977], ["O", "1a", 0.3104, 0.0941, 0.4586], ["O", "1a", 0.3664, 0.7352, 0.5243], ["O", "1a", 0.3824, 0.9457, 0.1758], ["O", "1a", 0.415, 0.5949, 0.2486], ["O", "1a", 0.4637, 0.2965, 0.1079], ["O", "1a", 0.4621, 0.8363, 0.6947], ["O", "1a", 0.5397, 0.3281, 0.7591], ["O", "1a", 0.5987, 0.2605, 0.4285], ["O", "1a", 0.6099, 0.7773, 0.9454], ["O", "1a", 0.6934, 0.4602, 0.8462], ["O", "1a", 0.75, 0.533, 0.3363], ["O", "1a", 0.772, 0.0957, 0.924], ["O", "1a", 0.7767, 0.9417, 0.6194], ["O", "1a", 0.8496, 0.0355, 0.2586], ["O", "1a", 0.8381, 0.688, 0.4661], ["O", "1a", 0.9229, 0.7606, 0.1034], ["O", "1a", 0.9477, 0.6091, 0.7787], ["O", "1a", 0.9516, 0.1703, 0.4024]], "relaxed_in": "r²SCAN+U (U = 1.7 eV on Mn, 1 eV on Cr and 1 eV on V)", "starting_structure": "a calculated one from the Materials Project"}, "ground_state": {"method": "r²SCAN+U", "program": "dft", "energy_above_hull_meV_per_atom": 90, "magnetic_order": "ferrimagnetic", "kind_of_order_is_decided_in_this_method": false}, "notes_on_the_results": {"notes": ["By Löwdin's projections, V's d orbitals hold 3.10 electrons, and dxy + dx²−y² − (dxz + dyz)/2 − dz² is −0.55, with z along the axis of Vzz. These counts move charge from anions to cations, so they compare only between sites with like neighbours, and to about 0.03 electron. A positive imbalance makes Vzz more positive, but uneven p orbitals, which aren't counted, often outweigh it.", "Where the asymmetry is near 1, Vzz's sign and axis say little.", "The remaining notes are on the crystal's structure and ground state.", "The magnetic order is undecided, since the lowest states are too close to rank with confidence.", "The gap depends on the order: in r²SCAN+U and on the same k-points, another state, with opposed spins and no net moment, has a gap that is 0.14 eV wider.", "The electrons with a U may settle in several states, and this is the lowest that a search found in this cell."]}, "run_times": {"this_property": ["r²SCAN+U single point with electric field gradients (36 atoms, 120 k-points, spin-polarised): 4.9 min on 16 vCPUs (Intel Xeon).", "r²SCAN+U single point (36 atoms, 120 k-points, spin-polarised): 5.3 min on 16 vCPUs (Intel Xeon).", "Together these used 2.7 vCPU-hours."]}}